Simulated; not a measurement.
{"formula": "Sr4PdSn", "space_group": "C2/c", "property": "Bader charges", "method": {"name": "r²SCAN, with Bader's analysis of the density", "program": "our DFT code", "known_error": "In our tests on over 100 crystals, our DFT code's and VASP's mean charges of an element differed by 0.01 e in the median, and by about 0.3 e at most, in perchlorates, where our DFT code's match a calculation with all the electrons."}, "notes": ["A Bader charge is not an oxidation state: in a salt it's usually smaller, and in an alloy it also counts how the atoms share the space.", "Our own script averages the atoms' charges, and gives any maximum of the density on a bond between two like atoms of a non-metal or metalloid to those atoms.", "Electrons between the atoms, as in an electride, count as an atom's unless the density has a maximum there.", "The values leave out spin–orbit coupling."], "values": {"mean_charges_e": {"Sr": 1.17, "Pd": -2.12, "Sn": -2.54}, "mean_basin_volumes_Å3": {"Sr": 27.7, "Pd": 50.3, "Sn": 68.4}}, "structure": {"cell": {"a": 10.143, "b": 14.918, "c": 7.288, "beta": 123.67}, "sites": [["Sr", "8f", 0.1198, 0.1787, 0.0901], ["Sr", "8f", 0.2115, 0.4448, 0.279], ["Pd", "4e", 0, 0.0046, 0.25], ["Sn", "4e", 0, 0.6347, 0.25]], "relaxed_in": "r²SCAN", "starting_structure": "a calculated one from the Alexandria database"}, "ground_state": {"method": "r²SCAN", "program": "our DFT code", "energy_above_hull_meV_per_atom": 86, "magnetic_order": "none"}, "run_times": {"this_property": ["Our DFT code, r²SCAN single point with Bader charges (12 atoms, 245 k-points): 13 s on 16 vCPUs (AMD EPYC)."]}}